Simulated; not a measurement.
{"material": "amorphous Ca₂Sc₂O₅ on SiGe", "family": "amorphous insulators on silicon, germanium and other cubic channels", "design": {"channel": "SiGe", "host": "Ca", "guest": "Sc", "share": 0.5, "nitrogen": 0}, "what": "one periodic stack of amorphous Ca₂Sc₂O₅ and SiGe(001), with two interfaces", "formula": "Ca28Sc28Ge44O86Si44", "method": "A stack is periodic, with two abrupt interfaces on SiGe(001), and has no native oxide, interlayer, hydrogen or fixed charge. The insulator has just enough extra anions to take the electrons of the faces' cut bonds. The channel is an unstrained, ordered cell of eight atoms, and not a random alloy. The insulator was melted and quenched between the faces by the learned potential PET-MAD, with every mass set to 25 u, under restraints that keep the channel whole, its back bonds free of anions, the anions apart and the film unpolarised. Then r²SCAN relaxed it for up to about eight steps at one k-point, with the channel's inner planes held, and lined up the two sides by the potentials at their atoms. The insulator's edges are medians over 6 cells of the glass alone, which PET-MAD quenched and r²SCAN relaxed. They are from PBE0 with 1/ε∞ of exact exchange, in one snapshot of PET-MAD's zero-point and 300 K vibrations. The channel's edges are HSE06's at r²SCAN's lattice, with the valence edge raised as spin–orbit coupling raises r²SCAN's. The code is our DFT code, but for the channel's lattice and spin–orbit shift and the glass's ε∞, which are VASP's.", "check_against_measurements": {"summary": "This method failed its check, against internal photoemission from one group on 12 channels and photoemission from seven groups on silicon. Between channels, a change in the insulator's conduction edge over the channel's valence edge was 0.68 eV off (root mean square), where 0.5 was allowed and predicting no change gives 0.70. A change of insulator was 0.69 eV off for electrons, against 0.64, and 0.87 for holes, against 0.92. Without silica, both were about twice as far off as predicting no change. Against internal photoemission, the conduction edges of insulators other than silica lay 0.5 eV too low on silicon, on average, and 0.5 eV too high on germanium. Barriers for holes were 0.7 eV too high on average, and Al₂O₃'s and HfO₂'s on silicon 0.9 to 2.3 eV too high. Nine of the alloy channels weren't compared, SiGe among them. The channel's gap, which the barrier for electrons subtracts, is unchecked, as are the density, the permittivity and the bonds.", "properties": {}}, "caveats": ["The potential feels no long-range field, and it sets where the ions near the interface end up, and so the interface's dipole. Melting eight pairs again in r²SCAN moved their mean barriers by up to 0.7 eV, and the standard errors leave that out.", "A stack has a gap if r²SCAN gives it over 0.3 eV at its one k-point. The others are averaged in, and the mean is unsound if they are the majority.", "By our own rule, a cell is partly crystallised if its cations' strongest Bragg peak is over half a perfect crystal's. Glassy ones have 0.15 to 0.4 of it, and some lie between.", "The hybrid's gaps of these glasses can miss those of real films by about 2 eV either way. Silica's is 9.9 eV against a measured 8.9 (Afanas'ev and Stesmans, 2000)."], "this_stack": {"electron_barrier_ev": 1.937, "hole_barrier_ev": 2.833, "r2scan_gap_at_one_k_point_ev": 1.175}, "mean_of_all_stacks": {"electron_barrier_ev": 2.168, "hole_barrier_ev": 2.602, "percent_with_a_gap": 100.0}, "partly_crystallised": false, "strongest_bragg_peak_of_the_cations": 0.175, "mean_atom_of_the_channel_faces": {"bonds_to_insulator_anions": 2.062, "bonds_to_insulator_cations": 0.0, "bonds_along_the_face": 0.0, "share_with_under_four_bonds": 0.0}, "largest_force_left_ev_angstrom": 0.107, "quench_ps": 13.8, "structure_from_learned_potential": {"lattice_angstrom": [[11.106, 0.0, 0.0], [0.0, 11.106, 0.0], [0.0, 0.0, 33.232]], "sites_fractional": [["Si", 0.9983, 0.971, 0.4178], ["Ge", 0.2652, 0.2813, 0.4203], ["Si", 0.0285, 0.5316, 0.4184], ["Ge", 0.2551, 0.7282, 0.4161], ["Si", 0.5269, 0.0347, 0.4188], ["Ge", 0.7415, 0.2433, 0.4147], ["Si", 0.4994, 0.471, 0.4183], ["Ge", 0.7798, 0.7772, 0.4161], ["Si", 0.1224, 0.3846, 0.3773], ["Ge", 0.3792, 0.1319, 0.3777], ["Si", 0.131, 0.8678, 0.3756], ["Ge", 0.3948, 0.616, 0.3758], ["Si", 0.6261, 0.3736, 0.3721], ["Ge", 0.8915, 0.1202, 0.3782], ["Si", 0.6263, 0.8865, 0.3782], ["Ge", 0.8899, 0.6326, 0.3744], ["Si", 0.0063, 0.2523, 0.3359], ["Ge", 0.25, 0.0037, 0.3358], ["Si", 0.0091, 0.7531, 0.3322], ["Ge", 0.2516, 0.5027, 0.3344], ["Si", 0.5016, 0.2499, 0.3331], ["Ge", 0.7521, 0.0057, 0.3349], ["Si", 0.509, 0.7538, 0.3358], ["Ge", 0.7523, 0.5067, 0.3343], ["Si", 0.1223, 0.125, 0.2924], ["Ge", 0.3778, 0.375, 0.2924], ["Si", 0.1223, 0.625, 0.2924], ["Ge", 0.3778, 0.875, 0.2924], ["Si", 0.6223, 0.125, 0.2924], ["Ge", 0.8778, 0.375, 0.2924], ["Si", 0.6223, 0.625, 0.2924], ["Ge", 0.8778, 0.875, 0.2924], ["Si", 0.0027, 0.0, 0.2507], ["Ge", 0.2472, 0.25, 0.2507], ["Si", 0.0027, 0.5, 0.2507], ["Ge", 0.2472, 0.75, 0.2507], ["Si", 0.5027, 0.0, 0.2507], ["Ge", 0.7472, 0.25, 0.2507], ["Si", 0.5027, 0.5, 0.2507], ["Ge", 0.7472, 0.75, 0.2507], ["Si", 0.1223, 0.375, 0.2089], ["Ge", 0.3778, 0.125, 0.2089], ["Si", 0.1223, 0.875, 0.2089], ["Ge", 0.3778, 0.625, 0.2089], ["Si", 0.6223, 0.375, 0.2089], ["Ge", 0.8778, 0.125, 0.2089], ["Si", 0.6223, 0.875, 0.2089], ["Ge", 0.8778, 0.625, 0.2089], ["Si", 0.0027, 0.25, 0.1671], ["Ge", 0.2472, 0.0, 0.1671], ["Si", 0.0027, 0.75, 0.1671], ["Ge", 0.2472, 0.5, 0.1671], ["Si", 0.5027, 0.25, 0.1671], ["Ge", 0.7472, 0.0, 0.1671], ["Si", 0.5027, 0.75, 0.1671], ["Ge", 0.7472, 0.5, 0.1671], ["Si", 0.1223, 0.125, 0.1253], ["Ge", 0.3778, 0.375, 0.1253], ["Si", 0.1223, 0.625, 0.1253], ["Ge", 0.3778, 0.875, 0.1253], ["Si", 0.6223, 0.125, 0.1253], ["Ge", 0.8778, 0.375, 0.1253], ["Si", 0.6223, 0.625, 0.1253], ["Ge", 0.8778, 0.875, 0.1253], ["Si", 0.9978, 0.0061, 0.0822], ["Ge", 0.2444, 0.2493, 0.0807], ["Si", 0.9988, 0.5038, 0.0803], ["Ge", 0.2462, 0.7488, 0.0858], ["Si", 0.5048, 0.002, 0.0843], ["Ge", 0.7514, 0.2442, 0.0833], ["Si", 0.5046, 0.4987, 0.0841], ["Ge", 0.7493, 0.7486, 0.0797], ["Si", 0.1104, 0.37, 0.0379], ["Ge", 0.3866, 0.1252, 0.0412], ["Si", 0.1193, 0.8704, 0.0447], ["Ge", 0.3754, 0.6233, 0.0458], ["Si", 0.6281, 0.3746, 0.0434], ["Ge", 0.8649, 0.1166, 0.0371], ["Si", 0.6186, 0.8796, 0.041], ["Ge", 0.8767, 0.6278, 0.0323], ["Si", 0.9637, 0.2674, 0.9956], ["Ge", 0.2724, 0.9668, 0.0046], ["Si", 0.0325, 0.7419, 0.9952], ["Ge", 0.2364, 0.5152, 0.0018], ["Si", 0.5269, 0.2418, 0.0007], ["Ge", 0.7111, 0.0006, 0.9851], ["Si", 0.48, 0.7628, 0.005], ["Ge", 0.7508, 0.4746, 0.9922], ["O", 0.4866, 0.4063, 0.8797], ["Ca", 0.9821, 0.0048, 0.5148], ["O", 0.1858, 0.7551, 0.7663], ["O", 0.4638, 0.9911, 0.4592], ["Sc", 0.6144, 0.2634, 0.8545], ["O", 0.3334, 0.9066, 0.5367], ["Sc", 0.0326, 0.0164, 0.9498], ["Ca", 0.7745, 0.9344, 0.7028], ["Ca", 0.3546, 0.5714, 0.5007], ["O", 0.0285, 0.8346, 0.5445], ["O", 0.9381, 0.3185, 0.7606], ["O", 0.4476, 0.1676, 0.7312], ["O", 0.606, 0.3131, 0.5483], ["O", 0.1388, 0.6199, 0.4315], ["Ca", 0.6855, 0.7989, 0.8246], ["O", 0.0147, 0.2497, 0.6515], ["Ca", 0.2696, 0.0393, 0.4834], ["O", 0.3712, 0.8443, 0.9821], ["O", 0.6658, 0.475, 0.9473], ["Ca", 0.91, 0.3268, 0.5139], ["Sc", 0.7528, 0.2885, 0.7705], ["O", 0.1676, 0.475, 0.6369], ["O", 0.1331, 0.6678, 0.8732], ["O", 0.0036, 0.6075, 0.5886], ["Sc", 0.303, 0.9185, 0.6539], ["Sc", 0.7708, 0.5396, 0.8608], ["Sc", 0.5892, 0.7643, 0.917], ["Sc", 0.0539, 0.5101, 0.851], ["Ca", 0.6631, 0.409, 0.6671], ["O", 0.048, 0.8659, 0.8201], ["O", 0.2383, 0.1356, 0.8091], ["Sc", 0.3088, 0.0585, 0.5748], ["Ca", 0.6997, 0.1692, 0.5795], ["O", 0.4225, 0.3031, 0.6639], ["Sc", 0.4316, 0.993, 0.8397], ["Ca", 0.9768, 0.6444, 0.5224], ["O", 0.7377, 0.1828, 0.8856], ["O", 0.2231, 0.0213, 0.9573], ["O", 0.6492, 0.2164, 0.6407], ["O", 0.3348, 0.7519, 0.4605], ["Sc", 0.006, 0.6994, 0.7895], ["O", 0.9903, 0.1398, 0.82], ["O", 0.0698, 0.3631, 0.5552], ["Ca", 0.9374, 0.2405, 0.8891], ["O", 0.3736, 0.7596, 0.669], ["O", 0.8764, 0.5008, 0.6788], ["Ca", 0.3326, 0.296, 0.8456], ["O", 0.0336, 0.0321, 0.8939], ["O", 0.1509, 0.0964, 0.5368], ["O", 0.4721, 0.6193, 0.745], ["Sc", 0.1759, 0.5252, 0.576], ["Sc", 0.297, 0.5939, 0.7677], ["Ca", 0.523, 0.2595, 0.4923], ["Ca", 0.2165, 0.2892, 0.6597], ["O", 0.6132, 0.1372, 0.9806], ["O", 0.6889, 0.9015, 0.766], ["Sc", 0.5923, 0.0595, 0.7562], ["O", 0.414, 0.0369, 0.6273], ["O", 0.458, 0.2965, 0.9618], ["Ca", 0.4016, 0.3636, 0.7267], ["O", 0.7368, 0.7003, 0.8928], ["Sc", 0.299, 0.0939, 0.7516], ["O", 0.8883, 0.8873, 0.4362], ["Ca", 0.4771, 0.8194, 0.7297], ["O", 0.7661, 0.1343, 0.7369], ["O", 0.247, 0.5174, 0.7145], ["O", 0.9737, 0.9787, 0.7278], ["O", 0.188, 0.9278, 0.6079], ["O", 0.5596, 0.8979, 0.8676], ["O", 0.9336, 0.733, 0.7385], ["Sc", 0.0895, 0.2621, 0.7939], ["O", 0.3876, 0.1646, 0.5308], ["O", 0.7048, 0.3958, 0.8212], ["O", 0.0167, 0.2015, 0.956], ["O", 0.018, 0.8194, 0.9538], ["O", 0.098, 0.5393, 0.7894], ["O", 0.3507, 0.6758, 0.8196], ["Ca", 0.9995, 0.8022, 0.6113], ["O", 0.4097, 0.4426, 0.7965], ["O", 0.4983, 0.6648, 0.5393], ["O", 0.568, 0.502, 0.4603], ["O", 0.9518, 0.4959, 0.4577], ["Ca", 0.0479, 0.4539, 0.7264], ["O", 0.6203, 0.1431, 0.4333], ["O", 0.6128, 0.6107, 0.8256], ["Sc", 0.5756, 0.5082, 0.7767], ["O", 0.8062, 0.5097, 0.5211], ["Sc", 0.7203, 0.008, 0.8943], ["O", 0.2507, 0.2217, 0.5965], ["Ca", 0.9699, 0.4334, 0.623], ["O", 0.4487, 0.648, 0.9028], ["Ca", 0.4468, 0.3382, 0.5965], ["Ca", 0.962, 0.1732, 0.7103], ["Ca", 0.63, 0.5136, 0.5535], ["Ca", 0.4836, 0.8245, 0.4996], ["O", 0.2661, 0.6733, 0.6018], ["Ca", 0.4398, 0.0825, 0.936], ["Sc", 0.116, 0.0247, 0.8424], ["O", 0.3213, 0.4287, 0.5478], ["Sc", 0.2076, 0.7956, 0.5568], ["Sc", 0.2285, 0.2757, 0.5349], ["O", 0.5668, 0.5092, 0.617], ["O", 0.1811, 0.6374, 0.527], ["Sc", 0.2339, 0.6257, 0.6633], ["O", 0.8306, 0.0004, 0.9475], ["O", 0.8135, 0.9277, 0.8534], ["O", 0.6097, 0.9387, 0.9426], ["O", 0.2415, 0.9701, 0.7089], ["Ca", 0.8661, 0.0023, 0.7912], ["O", 0.836, 0.8031, 0.6536], ["O", 0.2244, 0.248, 0.4699], ["Sc", 0.9085, 0.6748, 0.6834], ["O", 0.5555, 0.6889, 0.9722], ["Sc", 0.2152, 0.7774, 0.8321], ["O", 0.8692, 0.3684, 0.9794], ["O", 0.9122, 0.4423, 0.8784], ["O", 0.8787, 0.1513, 0.5499], ["O", 0.3922, 0.3809, 0.4355], ["O", 0.6335, 0.1712, 0.8033], ["O", 0.4317, 0.9734, 0.7794], ["Sc", 0.0982, 0.8567, 0.7231], ["Ca", 0.9352, 0.793, 0.8848], ["O", 0.274, 0.9241, 0.8585], ["O", 0.3111, 0.5098, 0.9546], ["Sc", 0.4869, 0.4702, 0.937], ["Sc", 0.7606, 0.5163, 0.4662], ["O", 0.7658, 0.322, 0.4602], ["O", 0.0899, 0.7356, 0.6742], ["O", 0.1368, 0.3501, 0.8455], ["O", 0.6356, 0.3899, 0.7362], ["Sc", 0.4568, 0.5682, 0.8501], ["Ca", 0.26, 0.6989, 0.9295], ["Sc", 0.5117, 0.1378, 0.6691], ["O", 0.7416, 0.6988, 0.4599], ["Ca", 0.4695, 0.6816, 0.6073], ["O", 0.8959, 0.6407, 0.832], ["O", 0.5718, 0.9835, 0.6978], ["O", 0.4588, 0.1476, 0.8706], ["Ca", 0.0456, 0.1656, 0.5916], ["O", 0.076, 0.0225, 0.4542], ["O", 0.136, 0.64, 0.9838], ["O", 0.1806, 0.2458, 0.7363]]}, "structure_after_r2scan": {"lattice_angstrom": [[11.106, 0.0, 0.0], [0.0, 11.106, 0.0], [0.0, 0.0, 33.232]], "sites_fractional": [["Si", 0.9925, 0.9767, 0.416], ["Ge", 0.271, 0.2785, 0.4202], ["Si", 0.0265, 0.528, 0.4198], ["Ge", 0.2425, 0.7319, 0.4154], ["Si", 0.5252, 0.0319, 0.4206], ["Ge", 0.7346, 0.2422, 0.4132], ["Si", 0.4954, 0.4762, 0.4168], ["Ge", 0.7828, 0.7764, 0.4192], ["Si", 0.1205, 0.3794, 0.379], ["Ge", 0.3808, 0.1294, 0.3777], ["Si", 0.1229, 0.8683, 0.3746], ["Ge", 0.3888, 0.6221, 0.3763], ["Si", 0.6201, 0.3723, 0.3715], ["Ge", 0.8851, 0.1232, 0.3773], ["Si", 0.6257, 0.881, 0.3808], ["Ge", 0.8884, 0.6318, 0.3758], ["Si", 0.0049, 0.2515, 0.3354], ["Ge", 0.2485, 0.0018, 0.3355], ["Si", 0.0052, 0.7505, 0.3317], ["Ge", 0.2493, 0.5005, 0.3352], ["Si", 0.4995, 0.2477, 0.3321], ["Ge", 0.7487, 0.002, 0.3354], ["Si", 0.5079, 0.7538, 0.3358], ["Ge", 0.7508, 0.5047, 0.3346], ["Si", 0.1223, 0.125, 0.2924], ["Ge", 0.3778, 0.375, 0.2924], ["Si", 0.1223, 0.625, 0.2924], ["Ge", 0.3778, 0.875, 0.2924], ["Si", 0.6223, 0.125, 0.2924], ["Ge", 0.8778, 0.375, 0.2924], ["Si", 0.6223, 0.625, 0.2924], ["Ge", 0.8778, 0.875, 0.2924], ["Si", 0.0027, 0.0, 0.2507], ["Ge", 0.2472, 0.25, 0.2507], ["Si", 0.0027, 0.5, 0.2507], ["Ge", 0.2472, 0.75, 0.2507], ["Si", 0.5027, 0.0, 0.2507], ["Ge", 0.7472, 0.25, 0.2507], ["Si", 0.5027, 0.5, 0.2507], ["Ge", 0.7472, 0.75, 0.2507], ["Si", 0.1223, 0.375, 0.2089], ["Ge", 0.3778, 0.125, 0.2089], ["Si", 0.1223, 0.875, 0.2089], ["Ge", 0.3778, 0.625, 0.2089], ["Si", 0.6223, 0.375, 0.2089], ["Ge", 0.8778, 0.125, 0.2089], ["Si", 0.6223, 0.875, 0.2089], ["Ge", 0.8778, 0.625, 0.2089], ["Si", 0.0027, 0.25, 0.1671], ["Ge", 0.2472, 0.0, 0.1671], ["Si", 0.0027, 0.75, 0.1671], ["Ge", 0.2472, 0.5, 0.1671], ["Si", 0.5027, 0.25, 0.1671], ["Ge", 0.7472, 0.0, 0.1671], ["Si", 0.5027, 0.75, 0.1671], ["Ge", 0.7472, 0.5, 0.1671], ["Si", 0.1223, 0.125, 0.1253], ["Ge", 0.3778, 0.375, 0.1253], ["Si", 0.1223, 0.625, 0.1253], ["Ge", 0.3778, 0.875, 0.1253], ["Si", 0.6223, 0.125, 0.1253], ["Ge", 0.8778, 0.375, 0.1253], ["Si", 0.6223, 0.625, 0.1253], ["Ge", 0.8778, 0.875, 0.1253], ["Si", 0.9961, 0.0067, 0.0827], ["Ge", 0.2428, 0.2499, 0.0813], ["Si", 0.9967, 0.503, 0.0804], ["Ge", 0.2461, 0.7487, 0.0868], ["Si", 0.5033, 0.0027, 0.0847], ["Ge", 0.751, 0.2439, 0.0838], ["Si", 0.5031, 0.4989, 0.0849], ["Ge", 0.7477, 0.7488, 0.0804], ["Si", 0.1076, 0.3675, 0.0379], ["Ge", 0.3815, 0.1229, 0.0418], ["Si", 0.1165, 0.8691, 0.0464], ["Ge", 0.3734, 0.622, 0.0465], ["Si", 0.6232, 0.3718, 0.0448], ["Ge", 0.8617, 0.1134, 0.0369], ["Si", 0.6147, 0.8773, 0.0418], ["Ge", 0.8711, 0.6248, 0.0331], ["Si", 0.9605, 0.2649, 0.9964], ["Ge", 0.2663, 0.9647, 0.0057], ["Si", 0.0277, 0.7395, 0.9986], ["Ge", 0.2319, 0.5149, 0.0039], ["Si", 0.5213, 0.2395, 0.0023], ["Ge", 0.7014, 0.9984, 0.986], ["Si", 0.4744, 0.7624, 0.0061], ["Ge", 0.7451, 0.4689, 0.9943], ["O", 0.4764, 0.3983, 0.8804], ["Ca", 0.9606, 0.9985, 0.5102], ["O", 0.1778, 0.75, 0.769], ["O", 0.4624, 0.9998, 0.4632], ["Sc", 0.6027, 0.2597, 0.8527], ["O", 0.3141, 0.8966, 0.5383], ["Sc", 0.022, 0.0109, 0.9525], ["Ca", 0.7634, 0.9233, 0.7057], ["Ca", 0.3208, 0.5629, 0.496], ["O", 0.0021, 0.8281, 0.5407], ["O", 0.9224, 0.3007, 0.7631], ["O", 0.4293, 0.1524, 0.7303], ["O", 0.5841, 0.2995, 0.541], ["O", 0.1428, 0.6103, 0.4325], ["Ca", 0.677, 0.7939, 0.8247], ["O", 0.9944, 0.2396, 0.6503], ["Ca", 0.2548, 0.0213, 0.483], ["O", 0.3635, 0.8421, 0.984], ["O", 0.6559, 0.4701, 0.9504], ["Ca", 0.8862, 0.3201, 0.5146], ["Sc", 0.7323, 0.2867, 0.7675], ["O", 0.1569, 0.4644, 0.6344], ["O", 0.103, 0.6679, 0.8765], ["O", 0.9825, 0.6004, 0.5885], ["Sc", 0.2548, 0.883, 0.6515], ["Sc", 0.7537, 0.5399, 0.859], ["Sc", 0.5763, 0.7616, 0.9172], ["Sc", 0.0463, 0.5045, 0.8514], ["Ca", 0.5953, 0.3764, 0.6628], ["O", 0.0343, 0.8604, 0.8213], ["O", 0.2248, 0.124, 0.8106], ["Sc", 0.2813, 0.0434, 0.5766], ["Ca", 0.6705, 0.1526, 0.5718], ["O", 0.4031, 0.2919, 0.6642], ["Sc", 0.4185, 0.9844, 0.8407], ["Ca", 0.9493, 0.6394, 0.5198], ["O", 0.7246, 0.1823, 0.8851], ["O", 0.2154, 0.0204, 0.9589], ["O", 0.6025, 0.1897, 0.6322], ["O", 0.3044, 0.7731, 0.4618], ["Sc", 0.9815, 0.7002, 0.7908], ["O", 0.9801, 0.1363, 0.8274], ["O", 0.0502, 0.3527, 0.5551], ["Ca", 0.9211, 0.2389, 0.8904], ["O", 0.3542, 0.7368, 0.6671], ["O", 0.9041, 0.5038, 0.6834], ["Ca", 0.3228, 0.2894, 0.8445], ["O", 0.0248, 0.0077, 0.8968], ["O", 0.1306, 0.0885, 0.5345], ["O", 0.4492, 0.6314, 0.7507], ["Sc", 0.1522, 0.5172, 0.5739], ["Sc", 0.2814, 0.5898, 0.7686], ["Ca", 0.4811, 0.2319, 0.4896], ["Ca", 0.1965, 0.2795, 0.6578], ["O", 0.6108, 0.1384, 0.9823], ["O", 0.6856, 0.9065, 0.769], ["Sc", 0.5791, 0.0512, 0.7552], ["O", 0.3711, 0.0076, 0.6311], ["O", 0.4505, 0.2934, 0.9636], ["Ca", 0.3698, 0.3442, 0.7288], ["O", 0.7227, 0.693, 0.8948], ["Sc", 0.2839, 0.0793, 0.7525], ["O", 0.8846, 0.8952, 0.4372], ["Ca", 0.4366, 0.8202, 0.7253], ["O", 0.7452, 0.1341, 0.7329], ["O", 0.2271, 0.5106, 0.7161], ["O", 0.9682, 0.9849, 0.7338], ["O", 0.1461, 0.9236, 0.6049], ["O", 0.5472, 0.891, 0.8684], ["O", 0.924, 0.7407, 0.7377], ["Sc", 0.0768, 0.2485, 0.7959], ["O", 0.3736, 0.1528, 0.5387], ["O", 0.6857, 0.3947, 0.8184], ["O", 0.0093, 0.1978, 0.9562], ["O", 0.0047, 0.8174, 0.958], ["O", 0.0665, 0.5402, 0.7913], ["O", 0.3013, 0.6293, 0.828], ["Ca", 0.9721, 0.7977, 0.6069], ["O", 0.4011, 0.4296, 0.7947], ["O", 0.4663, 0.6543, 0.5358], ["O", 0.5698, 0.5188, 0.4561], ["O", 0.9517, 0.4971, 0.4601], ["Ca", 0.0334, 0.4433, 0.7309], ["O", 0.6197, 0.14, 0.4345], ["O", 0.5942, 0.6082, 0.8257], ["Sc", 0.5581, 0.506, 0.7754], ["O", 0.7853, 0.5005, 0.5205], ["Sc", 0.7046, 0.0071, 0.8954], ["O", 0.224, 0.2095, 0.5966], ["Ca", 0.9533, 0.427, 0.6242], ["O", 0.4401, 0.6398, 0.904], ["Ca", 0.4235, 0.3125, 0.591], ["Ca", 0.9404, 0.1687, 0.7098], ["Ca", 0.5983, 0.4982, 0.5459], ["Ca", 0.4618, 0.8188, 0.4997], ["O", 0.235, 0.6756, 0.601], ["Ca", 0.428, 0.0857, 0.9372], ["Sc", 0.1046, 0.0142, 0.8452], ["O", 0.2978, 0.4205, 0.5456], ["Sc", 0.1802, 0.7872, 0.5538], ["Sc", 0.2069, 0.2628, 0.5352], ["O", 0.5356, 0.489, 0.611], ["O", 0.1553, 0.6288, 0.5251], ["Sc", 0.2147, 0.612, 0.6632], ["O", 0.8189, 0.9999, 0.9477], ["O", 0.7991, 0.9269, 0.8553], ["O", 0.5963, 0.9395, 0.9439], ["O", 0.2369, 0.9491, 0.71], ["Ca", 0.8469, 0.0144, 0.795], ["O", 0.8263, 0.8015, 0.6544], ["O", 0.2529, 0.2318, 0.4706], ["Sc", 0.9129, 0.6776, 0.6829], ["O", 0.5484, 0.689, 0.973], ["Sc", 0.1951, 0.7666, 0.834], ["O", 0.8646, 0.3656, 0.9807], ["O", 0.8977, 0.4401, 0.8746], ["O", 0.8567, 0.1387, 0.548], ["O", 0.3876, 0.3906, 0.4366], ["O", 0.6273, 0.1654, 0.8019], ["O", 0.4185, 0.9652, 0.7805], ["Sc", 0.0846, 0.8551, 0.7272], ["Ca", 0.9206, 0.7935, 0.8878], ["O", 0.2641, 0.9097, 0.86], ["O", 0.3037, 0.5069, 0.9563], ["Sc", 0.4795, 0.4662, 0.9382], ["Sc", 0.757, 0.514, 0.4642], ["O", 0.7709, 0.3241, 0.4566], ["O", 0.0892, 0.749, 0.6738], ["O", 0.1309, 0.3474, 0.8446], ["O", 0.6153, 0.3901, 0.7334], ["Sc", 0.4437, 0.5572, 0.8516], ["Ca", 0.2484, 0.6914, 0.9293], ["Sc", 0.4798, 0.1102, 0.6671], ["O", 0.7618, 0.7006, 0.465], ["Ca", 0.44, 0.6633, 0.6031], ["O", 0.8593, 0.6538, 0.8296], ["O", 0.5599, 0.9705, 0.6982], ["O", 0.4489, 0.1414, 0.8703], ["Ca", 0.0208, 0.1508, 0.5905], ["O", 0.07, 0.0297, 0.4524], ["O", 0.1317, 0.6396, 0.986], ["O", 0.172, 0.238, 0.7383]]}, "definitions": "The barrier for holes is the channel's valence edge less the insulator's, and that for electrons is the insulator's conduction edge less the channel's. By our own rule, the glass's valence edge passes over one filled level for every 20 anions, which in oxides usually puts it 0.2 to 0.7 eV under the highest, and with nitrogen can put it further. Its conduction edge passes over up to as many empty levels that are spread over fewer than ten atoms.", "run_times": ["r²SCAN and HSE06 on the channel's crystal in our DFT code (8 atoms): 40 s on 16 vCPUs (AMD EPYC).", "melt, quench and vibrations of the glass with PET-MAD, 6 runs (108 atoms): 1,427 to 1,481 s each on 4 vCPUs (Intel Xeon).", "r²SCAN relaxation of the glass in our DFT code, 6 runs (108 atoms): 115 to 456 s each on 16 vCPUs (AMD EPYC).", "levels of the glass in our DFT code, once with HSE06 and twice with dielectric-dependent PBE0, 6 runs (108 atoms): 247 to 586 s each on 16 vCPUs (AMD EPYC, Intel Xeon).", "melt and quench of the insulator on the channel with PET-MAD, 10 runs (230 atoms): 980 to 1,509 s each on 16 vCPUs (AMD EPYC, Intel Xeon).", "r²SCAN relaxation of the stack in our DFT code, 10 runs (230 atoms): 177 to 952 s each on 16 vCPUs (AMD EPYC, Intel Xeon)."]}